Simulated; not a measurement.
{"material": "Pnnm PtGe₂(010) on Fm-3m Fe₃Al(100)", "family": "joints between two conductors", "design": {"substrate": "Fe3Al", "film": "PtGe2", "fit": 1}, "method": "One abrupt interface between two stoichiometric slabs in vacuum, at 0 K, with the film strained to the substrate. Indices are on the axes of each space group's standard setting. Each crystal was relaxed beforehand in r²SCAN+rVV10 in VASP. The learned potential PET-MAD ranked its faces and endings, and with D3 chose the arrangement, and but for magnetic metals and some other magnets set the film's thinning and inner displacements and each slab's far face, which DFT holds as they are. r²SCAN+rVV10 in our DFT code (PAW, 480 eV, dipole correction) relaxed up to 6 Å on each side of the interface, and the same atoms of each slab alone, for up to three pairs of endings. The values are those of the pair with the highest work of separation less the cost of its two cuts, which is the potential's less what the bare slabs gain in DFT.", "check_against_measurements": {"summary": "The works were compared with published values for 30 pairs. The 6 pairs of solid elements, whose values rest on estimated surface energies, were 0.27 J/m² off (root mean square), but the 24 of a metal on a carbide, nitride or boride, mostly measured as liquid drops and then raised by 28% (the median by which the solid metals' calculated surface energies exceed their liquids' measured surface tensions), were 1.3 J/m² too high on average, and their differences hardly beat predicting none (1.15 against 1.26 J/m²). The work functions of 41 faces, nearly all of elements, were 0.31 eV off, and 0.11 eV too low on average. Works between other compounds, and the distance, are unchecked. About a fifth of the library was added after this comparison: most of its magnets, ordered alloys and semimetals, every crystal of over 24 atoms, and those with Pr, Nd or a noble gas.", "properties": {"work of separation": {"bar": "missed, with an error in a change of 1.18 J/m², against a bar of 0.45 and 1.44 for predicting no change", "least_change_taken_as_resolved": "1.45 J/m²"}, "contact potential": {"bar": "missed, with an error in a change of 0.41 eV, against a bar of 0.30 and 0.82 for predicting no change", "least_change_taken_as_resolved": "0.45 eV"}}}, "warnings": ["r²SCAN often makes a magnetic metal's moments too large, as it may Fe₃Al's.", "Nothing tests how far the two crystals would react in time, or whether this interface could be grown. Other faces, endings or oxygen contents can give very different values."], "caution": "Some of these results are doubtful; see the notes after them.", "substrate": {"formula": "Fe3Al", "space_group": "Fm-3m", "lattice_lengths_A": [5.755, 5.755, 5.755], "face": "(100)", "cells_in_the_ending": 1, "outer_planes_before_relaxing": "Fe₂, FeAl at 1.4 Å, Fe₂ at 2.9 Å", "on_the_relaxed_bare_face": "each element's outermost atom lies at a depth of 0.0 Å for Fe and 1.5 Å for Al", "bare_work_function_eV": 4.07}, "film": {"formula": "PtGe2", "space_group": "Pnnm", "lattice_lengths_A": [5.759, 6.216, 2.939], "face": "(010)", "cells_in_the_ending": 1, "outer_planes_before_relaxing": "Ge, Pt at 0.8 Å, Ge at 1.6 Å", "on_the_relaxed_bare_face": "each element's outermost atom lies at a depth of 0.0 Å for Ge and 0.9 Å for Pt", "note": "The lattice lengths are the unstrained crystal's, and the bare levels the strained film's.", "bare_work_function_eV": 4.77}, "fit": "2 cells of PtGe₂(010) on 2 of Fe₃Al(100), with [001] along [001], in 33.1 Å² and 56 atoms; the film is strained by −0.1% and −2.1% in the plane and +0.9% along its normal", "values": {"work_of_separation_J_per_m2": 3.68, "shortest_distance_across_A": 2.5, "contact_potential_eV": 0.7}, "standard_errors": {}, "definitions": {"work_of_separation_J_per_m2": "The energy to part the interface into two relaxed slabs, with the film still strained.", "shortest_distance_across_A": "The shortest distance between an atom of the substrate and one of the film.", "contact_potential_eV": "The film's work function less the substrate's, on the bare faces that join."}, "search": ["the learned potential PET-MAD, with D3's dispersion, relaxed 32 placings of 2 pairs of endings, and has a work of separation of 4.71 J/m² for this one", "Fe₃Al ends, before relaxing and in one cell of its face, in Fe₂, FeAl at 1.4 Å, Fe₂ at 2.9 Å", "PtGe₂ ends, before relaxing and in one cell of its face, in Ge, Pt at 0.8 Å, Ge at 1.6 Å", "the potential has no spin, and was given Cr in place of Fe", "in the search, magnetic Fe₃Al kept its bulk's structure throughout"], "other_endings": [], "bonding": "shortest distance across 2.50 Å (Ge–Fe, the film's atom first); contacts within 1.17 times their covalent radii and 0.7 Å of both atoms' shortest: Ge–Fe 33.2 per nm² at 2.50–2.76 Å, Pt–Fe 24.2 per nm² at 2.70–2.88 Å, Ge–Al 3.0 per nm² at 2.82 Å", "magnetism": ["bulk Fe₃Al is ferromagnetic, with 2.6 µB on Fe and 7.3 µB for each formula unit, which came lowest from 10 collinear starts in VASP's r²SCAN before it was relaxed, by 131 meV for each magnetic atom; longer and non-collinear orders weren't tried, and the real crystal's may differ", "in our DFT code's spheres, which differ from VASP's, its magnetic atoms nearest the interface have 2.7 µB on Fe, against 3.1 µB on Fe at the bare face; inside the slab they have 2.6 µB on Fe", "with spins started as in the bulk, the joined cell has 60.3 µB, and its parts 62.4"], "moments_of_the_structures_atoms_bohr_magnetons": [3.01, -0.1, 2.55, 2.53, 2.61, -0.11, 2.63, 2.6, 2.65, -0.11, 2.66, 2.52, 2.69, -0.11, 2.73, 2.69, 3.0, -0.1, 2.53, 2.55, 2.61, -0.11, 2.6, 2.63, 2.62, -0.1, 2.52, 2.66, 2.73, -0.1, 2.69, 2.73, 0.0, 0.0, -0.0, 0.0, 0.0, 0.0, -0.0, 0.01, -0.01, -0.0, 0.1, -0.03, -0.0, 0.0, -0.0, 0.0, 0.0, 0.0, -0.0, 0.01, -0.01, -0.0, 0.08, -0.07], "structure": {"cell_A": [[4.069, 4.069, 0.0], [-4.069, 4.069, 0.0], [0.0, 0.0, 35.84]], "symbols": "Fe Al Fe Fe Fe Al Fe Fe Fe Al Fe Fe Fe Al Fe Fe Fe Al Fe Fe Fe Al Fe Fe Fe Al Fe Fe Fe Al Fe Fe Ge Pt Ge Ge Pt Ge Ge Pt Ge Ge Pt Ge Ge Pt Ge Ge Pt Ge Ge Pt Ge Ge Pt Ge", "substrate_atoms": 32, "positions_from_the_learned_potential_A": [[0.0, 0.0, 6.74], [-2.03, 6.1, 6.74], [-2.03, 4.07, 8.18], [-0.0, 2.03, 8.18], [-2.03, 6.1, 9.62], [-4.07, 4.07, 9.62], [-0.0, 2.03, 11.06], [-2.03, 4.07, 11.06], [0.0, 0.0, 12.5], [-2.03, 6.1, 12.5], [-2.03, 4.07, 13.93], [0.0, 2.03, 13.93], [-2.03, 6.1, 15.37], [0.0, 0.0, 15.37], [-0.0, 2.03, 16.81], [-2.03, 4.07, 16.81], [-0.0, 4.07, 6.74], [2.03, 6.1, 6.74], [2.03, 4.07, 8.18], [-0.0, 6.1, 8.18], [2.03, 6.1, 9.62], [0.0, 4.07, 9.62], [-0.0, 6.1, 11.06], [2.03, 4.07, 11.06], [-0.0, 4.07, 12.5], [-2.03, 2.03, 12.5], [2.03, 4.07, 13.93], [0.0, 6.1, 13.93], [2.03, 6.1, 15.37], [-0.0, 4.07, 15.37], [-0.0, 6.1, 16.81], [2.03, 4.07, 16.81], [1.57, 2.5, 29.1], [-0.77, 2.8, 28.12], [-1.14, 5.21, 27.45], [-0.12, 2.16, 25.85], [-1.8, 5.87, 25.08], [-1.47, 3.51, 24.26], [1.6, 2.48, 22.78], [-0.79, 2.83, 21.97], [-1.15, 5.22, 21.12], [0.01, 2.03, 19.76], [-1.79, 5.86, 18.76], [-0.04, 4.11, 18.15], [-0.46, 0.46, 29.1], [1.26, 4.84, 28.12], [-3.18, 3.18, 27.45], [1.92, 4.19, 25.85], [-3.83, 3.83, 25.08], [0.57, 5.54, 24.26], [-0.44, 0.44, 22.77], [1.24, 4.86, 21.97], [0.88, 7.26, 21.11], [2.04, 4.06, 19.76], [-3.82, 3.82, 18.74], [-2.08, 2.08, 18.14]], "relaxed_positions_A": [[0.0, 0.0, 6.74], [-2.03, 6.1, 6.74], [-2.03, 4.07, 8.18], [0.0, 2.03, 8.18], [-2.03, 6.1, 9.62], [-4.07, 4.07, 9.62], [0.0, 2.03, 11.06], [-2.03, 4.07, 11.06], [0.0, -0.0, 12.52], [-2.03, 6.09, 12.52], [-2.01, 4.05, 13.99], [-0.03, 2.06, 13.92], [-2.08, 6.15, 15.31], [-0.06, 0.06, 15.33], [0.2, 1.87, 17.12], [-2.09, 4.25, 16.78], [0.0, 4.07, 6.74], [2.03, 6.1, 6.74], [2.03, 4.07, 8.18], [0.0, 6.1, 8.18], [2.03, 6.1, 9.62], [0.0, 4.07, 9.62], [0.0, 6.1, 11.06], [2.03, 4.07, 11.06], [-0.0, 4.07, 12.5], [-2.05, 2.05, 12.49], [2.01, 4.1, 13.92], [0.02, 6.08, 13.99], [2.06, 6.07, 15.46], [0.08, 3.99, 15.46], [-0.18, 6.16, 16.78], [2.2, 3.87, 17.12], [1.64, 2.42, 29.25], [-0.7, 2.73, 28.27], [-1.07, 5.14, 27.6], [-0.05, 2.09, 26.0], [-1.73, 5.8, 25.23], [-1.4, 3.43, 24.41], [1.68, 2.39, 22.92], [-0.71, 2.74, 22.12], [-1.05, 5.12, 21.29], [0.03, 1.98, 19.87], [-1.69, 5.76, 18.98], [-0.01, 4.08, 18.27], [-0.39, 0.39, 29.25], [1.33, 4.76, 28.27], [-3.1, 3.11, 27.6], [1.99, 4.12, 26.0], [-3.76, 3.76, 25.23], [0.64, 5.47, 24.41], [-0.34, 0.34, 22.91], [1.33, 4.78, 22.12], [0.99, 7.15, 21.27], [2.08, 4.04, 19.87], [-3.73, 3.74, 18.96], [-2.1, 2.1, 18.07]], "largest_force_eV_per_A": 0.076}, "notes_on_the_results": {"warnings": ["The joined cell has rearranged, moving an atom of Ge in PtGe₂ by 1.5 Å, and another search could end elsewhere."]}, "run_times": ["structure search with the learned potential PET-MAD and D3 (56 atoms): 69 s on 16 vCPUs (AMD EPYC).", "r²SCAN+rVV10 relaxation of a slab in our DFT code, 3 runs (24 to 56 atoms): 62 to 1,884 s each on 16 vCPUs (Intel Xeon).", "r²SCAN+rVV10 single point of a slab in our DFT code, 3 runs (24 to 56 atoms): 45 to 300 s each on 16 vCPUs (Intel Xeon)."]}